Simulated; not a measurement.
{"formula": "ThCuSi", "space_group": "P-6m2", "property": "Bader charges", "method": {"name": "r²SCAN, with Bader's analysis of the density", "program": "our DFT code", "known_error": "In our tests on over 100 crystals, our DFT code's and VASP's mean charges of an element differed by 0.01 e in the median, and by about 0.3 e at most, in perchlorates, where our DFT code's match a calculation with all the electrons."}, "notes": ["A Bader charge is not an oxidation state: in a salt it's usually smaller, and in an alloy it also counts how the atoms share the space.", "Our own script averages the atoms' charges, and gives any maximum of the density on a bond between two like atoms of a non-metal or metalloid to those atoms.", "Electrons between the atoms, as in an electride, count as an atom's unless the density has a maximum there.", "The values leave out spin–orbit coupling."], "caution": "The crystal's structure or ground state is in some doubt; see the notes after the results.", "values": {"mean_charges_e": {"Th": 1.73, "Cu": -0.76, "Si": -0.97}, "mean_basin_volumes_Å3": {"Th": 23.0, "Cu": 16.9, "Si": 20.7}}, "structure": {"cell": {"a": 4.104, "c": 4.153}, "sites": [["Th", "1a", 0, 0, 0], ["Cu", "1d", "1/3", "2/3", 0.5], ["Si", "1f", "2/3", "1/3", 0.5]], "relaxed_in": "r²SCAN", "starting_structure": "a calculated one from the Alexandria database"}, "ground_state": {"method": "r²SCAN", "program": "our DFT code", "energy_above_hull_meV_per_atom": 0, "magnetic_order": "ferromagnetic"}, "notes_on_the_results": {"notes": ["The remaining notes are on the crystal's structure and ground state.", "DFT often gives a metal weak moments that the real one lacks, so this one's may not be real."]}, "run_times": {"this_property": ["Our DFT code, r²SCAN single point with Bader charges (3 atoms, 16×16×16 k-mesh, spin-polarised): 83 s on 4 vCPUs (Intel Xeon)."]}}